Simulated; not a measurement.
{"formula": "Co3Cr4(PO4)6", "space_group": "P-1", "property": "phonon spectrum", "method": {"name": "harmonic phonons by finite displacements in r²SCAN+U", "program": "The DFT code for the forces and phonopy 4.13 for the interpolation, with our own scripts for the force constants and sums", "known_error": "In our tests of r²SCAN on magnetic insulators, mostly with a U, the highest optical frequency at Γ, without any longitudinal shift, was typically 1% from the measured one and at worst 35% (17 crystals), and the entropy, which lacks the spins' part, up to 22% too low (4)."}, "notes": ["The force constants are from frozen waves at 8 distinct wavevectors, on a superlattice that is at least 12 Å across.", "The LO–TO splitting is from Born charges and ε∞ found by perturbation theory with PBEsol+U, on the crystal as relaxed in PBEsol+U, with a U of 3.32 eV on Co and 2.8 eV on Cr, so the longitudinal modes and the highest frequency are less sure than the rest.", "The optical frequencies at Γ are without the shift of the longitudinal modes.", "The sums over the modes are given whether or not the crystal survives to each temperature, and leave out anharmonicity, thermal expansion and the spins' part.", "An instability between the calculated wavevectors could be missed, as could a weak one to a uniform strain.", "The Debye temperature is that of a Debye spectrum with the same mean frequency, and can lie far from the usual one, which rests on the sound waves.", "The dispersion's lines are in the reciprocal axes of the conventional cell, and run from Γ up to the wave that doubles the primitive cell. A point with * is interpolated, which is least sure for the lowest branches, and can make a real mode imaginary. At ζ = 0 the longitudinal modes have their shift for that direction. Only the lowest and the highest modes are listed, and … stands for the rest.", "Wavevectors q are in the reciprocal axes of the conventional cell.", "The remaining notes are on the crystal's structure and ground state.", "In our tests on oxides, the gap in r²SCAN with a U missed measured ones by 0.5 eV on average, and was about as often too wide as too narrow.", "r²SCAN+U can choose the wrong magnetic order, or give one to a crystal that really has none."], "structure": {"cell": {"a": 6.296, "b": 7.875, "c": 9.274, "alpha": 105.27, "beta": 108.17, "gamma": 101.89}, "sites": [["Co", "1a", 0, 0, 0], ["Co", "2i", 0.2982, 0.814, 0.2956], ["Cr", "2i", 0.05, 0.7155, 0.5233], ["Cr", "2i", 0.3807, 0.4586, 0.1086], ["P", "2i", 0.0953, 0.5963, 0.8337], ["P", "2i", 0.22, 0.1462, 0.7655], ["P", "2i", 0.3905, 0.2352, 0.3665], ["O", "2i", 0.0083, 0.1847, 0.6544], ["O", "2i", 0.0714, 0.548, 0.6543], ["O", "2i", 0.1212, 0.7925, 0.9171], ["O", "2i", 0.1204, 0.5351, 0.16], ["O", "2i", 0.2076, 0.9467, 0.7028], ["O", "2i", 0.2205, 0.2003, 0.9399], ["O", "2i", 0.2474, 0.2875, 0.4652], ["O", "2i", 0.2657, 0.0374, 0.2373], ["O", "2i", 0.3159, 0.5428, 0.9185], ["O", "2i", 0.3709, 0.7595, 0.5087], ["O", "2i", 0.4459, 0.3699, 0.283], ["O", "2i", 0.4517, 0.2679, 0.7693]], "relaxed_in": "r²SCAN+U (U = 2.3 eV on Co and 1 eV on Cr)", "starting_structure": "a calculated one from the Materials Project"}, "values": {"has_imaginary_modes": false, "highest_frequency_cm-1": 1262, "optical_frequencies_at_gamma_cm-1": [116, 118, 123, 123, 133, 140, 144, 152, 153, 158, 160, 171, 175, 181, 191, 194, 200, 202, 210, 210, 217, 222, 231, 235, 241, 242, 248, 253, 257, 261, 271, 272, 281, 284, 289, 294, 294, 309, 311, 326, 328, 331, 344, 347, 364, 367, 373, 385, 389, 389, 405, 407, 415, 420, 425, 434, 436, 443, 453, 456, 472, 477, 502, 503, 528, 539, 548, 549, 557, 564, 573, 580, 581, 589, 610, 616, 620, 626, 627, 630, 642, 649, 649, 655, 908, 927, 930, 934, 940, 944, 944, 954, 966, 975, 982, 986, 991, 995, 1011, 1018, 1096, 1100, 1130, 1140, 1178, 1188, 1221, 1238], "highest_longitudinal_frequency_at_gamma_cm-1": 1259, "frequencies_at_zone_boundary_cm-1": {"q = (0, 0, 1/2)": [75, 79, 81, 89, 112, 121, 125, 138, 144, 145, 146, 159, 160, 169, 169, 180, 181, 181, 187, 188, 200, 205, 210, 217, 219, 220, 228, 234, 238, 247, 248, 256, 267, 267, 273, 281, 288, 290, 296, 301, 305, 317, 321, 337, 348, 352, 352, 364, 368, 379, 380, 389, 390, 401, 402, 416, 427, 429, 439, 447, 447, 457, 458, 469, 474, 507, 507, 534, 534, 544, 558, 558, 571, 573, 575, 583, 585, 613, 618, 622, 624, 628, 633, 642, 645, 654, 657, 922, 927, 930, 935, 945, 949, 952, 965, 967, 974, 987, 988, 1005, 1007, 1019, 1030, 1097, 1101, 1136, 1136, 1181, 1221, 1230, 1237], "q = (0, 1/2, 0)": [76, 82, 91, 98, 121, 122, 127, 130, 138, 139, 142, 149, 160, 164, 170, 176, 176, 183, 187, 200, 201, 202, 210, 210, 222, 231, 238, 239, 243, 244, 247, 255, 264, 268, 272, 275, 283, 295, 298, 305, 310, 317, 328, 331, 341, 345, 355, 367, 372, 381, 392, 395, 396, 399, 411, 416, 418, 420, 427, 440, 447, 452, 452, 469, 474, 502, 503, 527, 542, 549, 555, 556, 565, 575, 576, 587, 589, 610, 615, 622, 628, 632, 641, 643, 646, 655, 662, 908, 929, 930, 932, 942, 945, 951, 959, 967, 978, 980, 982, 995, 1008, 1008, 1026, 1099, 1102, 1144, 1158, 1169, 1198, 1249, 1254], "q = (0, 1/2, 1/2)": [82, 86, 93, 99, 112, 118, 123, 133, 142, 148, 150, 159, 165, 169, 173, 177, 180, 181, 185, 185, 196, 205, 207, 209, 215, 224, 235, 241, 245, 249, 253, 255, 261, 262, 267, 274, 278, 285, 293, 314, 320, 326, 328, 330, 345, 353, 358, 364, 367, 380, 386, 392, 392, 397, 405, 415, 415, 425, 430, 436, 440, 450, 467, 468, 477, 505, 507, 532, 538, 549, 549, 558, 567, 575, 576, 581, 588, 613, 620, 623, 629, 631, 636, 640, 648, 654, 659, 916, 928, 930, 934, 940, 948, 956, 964, 972, 975, 978, 991, 994, 1003, 1010, 1028, 1098, 1103, 1130, 1158, 1185, 1199, 1236, 1251], "q = (1/2, 1/2, 1/2)": [93, 102, 105, 113, 120, 132, 133, 137, 149, 152, 154, 158, 162, 173, 181, 185, 191, 192, 193, 206, 208, 210, 213, 221, 230, 233, 236, 245, 251, 253, 266, 269, 272, 278, 279, 286, 288, 290, 293, 313, 319, 322, 327, 335, 337, 338, 340, 349, 355, 373, 381, 386, 400, 400, 405, 411, 419, 425, 428, 437, 444, 448, 455, 472, 477, 506, 506, 522, 533, 546, 547, 547, 563, 566, 576, 583, 592, 612, 614, 621, 632, 636, 641, 647, 649, 668, 672, 918, 931, 932, 937, 946, 948, 952, 960, 969, 971, 977, 981, 1002, 1006, 1035, 1043, 1109, 1118, 1136, 1160, 1162, 1204, 1217, 1260], "q = (1/2, 0, 1/2)": [96, 101, 103, 111, 114, 127, 136, 137, 145, 152, 153, 158, 167, 171, 175, 184, 186, 190, 196, 200, 206, 209, 221, 226, 233, 235, 241, 246, 248, 258, 270, 272, 279, 281, 282, 284, 293, 293, 302, 303, 310, 314, 316, 319, 329, 344, 345, 351, 357, 374, 378, 392, 392, 405, 406, 410, 419, 433, 435, 438, 446, 450, 454, 469, 482, 507, 508, 520, 529, 546, 549, 552, 555, 571, 576, 581, 593, 612, 614, 618, 619, 629, 647, 651, 657, 665, 669, 919, 932, 933, 938, 943, 949, 950, 961, 963, 974, 986, 988, 995, 1006, 1041, 1048, 1110, 1111, 1127, 1172, 1188, 1189, 1229, 1232], "q = (1/2, 1/2, 0)": [97, 104, 119, 120, 123, 124, 134, 137, 140, 143, 154, 161, 165, 174, 181, 188, 191, 194, 196, 204, 204, 206, 209, 219, 224, 231, 244, 251, 256, 258, 259, 266, 267, 272, 282, 285, 286, 298, 299, 307, 309, 313, 327, 330, 336, 340, 350, 358, 365, 371, 378, 395, 400, 401, 405, 407, 419, 420, 427, 435, 448, 450, 454, 473, 475, 508, 510, 525, 526, 539, 545, 555, 567, 569, 575, 579, 586, 612, 616, 620, 629, 636, 641, 651, 655, 662, 672, 926, 931, 935, 937, 941, 942, 952, 954, 974, 974, 980, 990, 993, 1012, 1020, 1040, 1117, 1117, 1132, 1148, 1180, 1205, 1233, 1241], "q = (1/2, 0, 0)": [105, 107, 110, 112, 119, 121, 124, 137, 141, 148, 153, 157, 171, 173, 175, 179, 188, 198, 199, 202, 205, 212, 216, 225, 230, 232, 238, 240, 250, 257, 265, 271, 272, 277, 283, 283, 289, 296, 301, 308, 311, 311, 328, 329, 337, 343, 346, 349, 360, 375, 377, 381, 394, 394, 409, 422, 425, 425, 429, 438, 445, 451, 455, 473, 477, 506, 512, 523, 526, 540, 544, 560, 568, 568, 573, 580, 590, 611, 613, 617, 622, 625, 642, 652, 657, 667, 668, 925, 932, 935, 938, 941, 950, 950, 958, 968, 975, 977, 990, 991, 1007, 1042, 1061, 1110, 1111, 1138, 1158, 1179, 1189, 1223, 1237]}, "dispersion_cm-1": {"(ζ, 0, 0)": {"ζ = 0": [0, 0, 0, 116, 118, 123, 124, 134, 140, 144, 152, 154, 158, 160, 171, 175, 183, "…", 1157, 1179, 1188, 1221, 1238], "ζ = 1/4*": [57, 63, 107, 114, 122, 128, 132, 135, 138, 150, 151, 159, 161, 170, 174, "…", 1159, 1176, 1190, 1223, 1237], "ζ = 1/2": [105, 107, 110, 112, 119, 121, 124, 137, 141, 148, 153, 157, 171, 173, 175, "…", 1158, 1179, 1189, 1223, 1237]}, "(0, ζ, 0)": {"ζ = 0": [0, 0, 0, 116, 118, 123, 123, 133, 140, 144, 152, 153, 158, 160, 171, 175, 182, "…", 1155, 1188, 1208, 1238, 1251], "ζ = 1/4*": [45, 46, 87, 111, 114, 122, 123, 128, 136, 146, 148, 154, 155, 159, 171, "…", 1157, 1180, 1202, 1244, 1252], "ζ = 1/2": [76, 82, 91, 98, 121, 122, 127, 130, 139, 139, 142, 149, 160, 164, 170, "…", 1158, 1169, 1198, 1249, 1254]}, "(0, 0, ζ)": {"ζ = 0": [0, 0, 0, 116, 118, 123, 123, 136, 140, 144, 152, 157, 159, 160, 171, 175, 183, "…", 1142, 1188, 1213, 1227, 1238], "ζ = 1/4*": [39, 46, 71, 109, 110, 118, 126, 137, 140, 140, 153, 159, 161, 169, 170, "…", 1140, 1184, 1218, 1228, 1238], "ζ = 1/2": [75, 79, 81, 89, 112, 121, 125, 138, 144, 145, 146, 159, 160, 169, 169, "…", 1136, 1181, 1221, 1230, 1237]}}, "density_of_states": {"bin_width_cm-1": 100, "percent_of_modes": [2, 16, 17, 13, 10, 11, 9, 0, 0, 12, 3, 5, 2]}, "mean_frequency_cm-1": 501, "mean_frequency_by_element_cm-1": {"Co": 198, "Cr": 317, "P": 645, "O": 534}, "debye_temperature_of_the_mean_frequency_K": 962, "widest_gap_cm-1": 235, "branch_groups": [{"branches": 65, "range_cm-1": [0, 482], "kinetic_energy_percent": {"O": 59, "Cr": 17, "Co": 14, "P": 10}}, {"branches": 2, "range_cm-1": [500, 512], "kinetic_energy_percent": {"O": 90}}, {"branches": 10, "range_cm-1": [520, 593], "kinetic_energy_percent": {"O": 72, "P": 23}}, {"branches": 10, "range_cm-1": [608, 673], "kinetic_energy_percent": {"O": 75, "P": 19}}, {"branches": 16, "range_cm-1": [908, 1061], "kinetic_energy_percent": {"O": 72, "P": 27}}, {"branches": 8, "range_cm-1": [1096, 1262], "kinetic_energy_percent": {"O": 68, "P": 32}}], "zero_point_energy_meV_per_atom": 93.2, "vibrational_free_energy_meV_per_atom": {"50 K": 93, "100 K": 92, "200 K": 86, "298 K": 74, "600 K": 7, "1000 K": -134}, "vibrational_entropy_J_per_K_mol_atoms": {"50 K": 0.5, "100 K": 2.8, "200 K": 8.9, "298 K": 14.5, "600 K": 27.8, "1000 K": 39.4}, "isochoric_heat_capacity_J_per_K_mol_atoms": {"50 K": 1.5, "100 K": 5.6, "200 K": 12.1, "298 K": 16.0, "600 K": 21.5, "1000 K": 23.5}, "isochoric_specific_heat_at_298_K_J_per_g_K": 0.622, "mean_on_site_force_constant_N_per_m": {"Co": 170, "Cr": 368, "P": 990, "O": 363}, "rms_displacement_along_one_axis_at_298_K_Å": {"Co": 0.075, "Cr": 0.058, "P": 0.058, "O": 0.081}, "rms_displacement_along_one_axis_at_0_K_Å": {"Co": 0.042, "Cr": 0.036, "P": 0.037, "O": 0.055}, "rms_displacement_by_axis_at_298_K_Å": {"Co": {"a": 0.073, "b": 0.069, "c": 0.077}, "Cr": {"a": 0.057, "b": 0.059, "c": 0.057}, "P": {"a": 0.056, "b": 0.059, "c": 0.058}, "O": {"a": 0.08, "b": 0.083, "c": 0.08}}}, "ground_state": {"method": "r²SCAN+U", "program": "dft", "energy_above_hull_meV_per_atom": 0, "magnetic_order": "antiferromagnetic"}, "notes_on_the_results": {"notes": ["The zone's boundary is listed only where a wave doubles the cell. The softest mode there has 41% of its kinetic energy on O, 22% on Cr, 19% on P and 17% on Co, and moves the atoms mostly along a.", "The forces are those of its calculated antiferromagnetic order at 0 K."]}, "run_times": {"this_property": ["r²SCAN+U single point, 514 runs (spin-polarised): from 83 s (74 atoms, 32 k-points) to 20 min (148 atoms, 16 k-points) on 16 vCPUs, summing to 43 h.", "PBEsol+U single point, 3 runs (74 atoms, spin-polarised): from 20 s (12 k-points) to 1.8 min (60 k-points) on 16 vCPUs (AMD EPYC), summing to 2.6 min.", "PBEsol+U search for the lowest filling of the orbitals (74 atoms, 4 k-points, spin-polarised, light settings): 3.0 min on 16 vCPUs (AMD EPYC).", "PBEsol+U relaxation (74 atoms, 12 k-points, spin-polarised, 6 steps): 34 s on 16 vCPUs (AMD EPYC).", "PBEsol+U single point with band energies, 2 runs (74 atoms, 60 k-points, spin-polarised): 2.0 min (bands at 24 k-points) and 3.4 min (bands at 90 k-points) on 16 vCPUs (AMD EPYC).", "PBEsol+U DFPT permittivity and Born charges with their ground state (74 atoms, 24 k-points, further k-points of its own for the field's response, spin-polarised): 27 min on 16 vCPUs (AMD EPYC).", "phonopy, phonon spectrum and thermal properties from given force constants (37 atoms): 26 s on 4 vCPUs (AMD EPYC).", "phonopy, phonon density of states from given force constants (37 atoms): 10 s on 4 vCPUs (AMD EPYC).", "phonopy, phonon dispersion from given force constants (37 atoms): 3 s on 4 vCPUs (AMD EPYC).", "Together these used 696 vCPU-hours."]}}